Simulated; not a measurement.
{"formula": "MgIn5Sn", "space_group": "P4/mmm", "property": "relaxed structure and formation energy", "method": {"name": "r²SCAN", "program": "dft", "known_error": "On alloys and other crystals with few anions or none in our tests, it missed measured formation enthalpies by 0.05 eV per atom and volumes by 1.5% on average. Its competing phases and elements may have used any of our builds. Put on one zero, their energies agreed within 0.13 meV per atom in nine of ten, but about one magnetic run in fifty ended in another state."}, "notes": ["A learned potential took the relaxation's first steps, and DFT finished it. No distortion of lower symmetry was looked for, except any that an order of spins or orbitals brings, so the crystal may be unstable against one.", "The hull is built from a list of measured and predicted phases of these elements, in the same method. Most of those were relaxed by a learned potential and then loosely by DFT, which in a few left the potential's cell as it was.", "The states at the Fermi level are averaged over about 0.1 eV.", "A label such as In1 counts that element's sites, in the structure's order.", "The formation energy is relative to hcp Mg, tetragonal In and grey Sn.", "Our list of phases has no other structure of this formula, so none was compared.", "r²SCAN puts grey tin, the reference for Sn, about 0.1 eV per atom too far below white tin, the metal (against the real difference in Mehl et al., arXiv:2010.07168). So a metal's formation energy can be about 0.1 eV too high for each Sn atom, as our fit to measured intermetallics also finds, with a wide scatter. That changes its energy above the hull only where elemental Sn is a competing phase."], "structure": {"cell": {"a": 4.495, "c": 9.184}, "sites": [["Mg", "1a", 0, 0, 0], ["In", "1c", 0.5, 0.5, 0], ["In", "4i", 0, 0.5, 0.2606], ["Sn", "1b", 0, 0, 0.5]], "relaxed_in": "r²SCAN", "before_relaxation": {"source": "a calculated one from the Alexandria database", "space_group": "P4/mmm", "cell": {"a": 4.619, "c": 9.043}, "sites": [["Mg", "1a", 0, 0, 0], ["In", "1c", 0.5, 0.5, 0], ["In", "4i", 0, 0.5, 0.2597], ["Sn", "1b", 0, 0, 0.5]]}}, "values": {"formation_energy_eV_per_atom": 0.007, "energy_above_hull_meV_per_atom": 77, "cohesive_energy_eV_per_atom": 2.42, "band_gap_eV": 0.0, "states_at_fermi_level_per_eV_per_atom": 0.41, "unenhanced_sommerfeld_coefficient_mJ_per_K2_per_mol_of_atoms": 0.96, "density_g_per_cm3": 6.42, "volume_Å3_per_atom": 26.51, "magnetic_order": "none", "formation_energy_with_spin_orbit_eV_per_atom": 0.006, "band_gap_with_spin_orbit_eV": 0.0, "states_at_fermi_level_with_spin_orbit_per_eV_per_atom": 0.41, "dimensions_of_bonding": 3, "is_polar": false, "nearest_neighbours_Å": {"In–Sn": 3.14, "Mg–In": 3.18}, "neighbours": {"Mg": "12 In (4 at 3.18 and 8 at 3.28 Å) [cuboctahedron]", "In1": "4 Mg at 3.18 Å and 8 In at 3.28 Å [cuboctahedron]", "In2": "2 Sn at 3.14 Å, 6 In (4 at 3.18 and 2 at 3.28 Å) and 2 Mg at 3.28 Å", "Sn": "8 In at 3.14 Å [distorted cube]"}, "lowest_mixture_of_other_formulas": [{"formula": "In", "space_group": "Cmce", "share_of_atoms": 0.714, "formation_energy_eV_per_atom": -0.019, "lies_below_the_elements_reference": true, "structure_is_by_analogy": true}, {"formula": "Mg2Sn", "space_group": "Fm-3m", "share_of_atoms": 0.214, "formation_energy_eV_per_atom": -0.26, "structure_is_from": "the Materials Project"}, {"formula": "Sn", "share_of_atoms": 0.071}], "energy_above_that_mixture_meV_per_atom": 77}, "notes_on_the_results": {"notes": ["The values with spin–orbit coupling rest on a further run, with no atom moved. All the others leave it out. The coupling's change in the states at the Fermi level is only rough, above all near a band's edge, since its tetrahedra aren't corrected for the bands' curvature.", "No moments survive from a start with parallel spins."]}, "run_times": {"relaxation_and_ground_state": ["The learned potential PET-MAD, first guess at the structure, which DFT may not use (7 atoms): 14 s on 4 vCPUs (AMD EPYC).", "r²SCAN single point, 4 runs (7 atoms): from 9 s (75 k-points, spin-polarised) to 12 s (192 k-points, spin-polarised, light settings) on 4 vCPUs (AMD EPYC), summing to 42 s.", "r²SCAN relaxation (7 atoms, 192 k-points, 4 steps): 13 s on 4 vCPUs (AMD EPYC).", "r²SCAN relaxation (7 atoms, 486 k-points, 7 steps): 10 s on 16 vCPUs (AMD EPYC).", "r²SCAN single point with band energies (7 atoms, 216 k-points, bands at 126 k-points): 28 s on 4 vCPUs (AMD EPYC).", "r²SCAN single point with density of states (7 atoms, 128 k-points, 1,024-point k-mesh for the density of states): 18 s on 4 vCPUs (AMD EPYC).", "r²SCAN+SOC single point with density of states (7 atoms, 128 k-points, 1,024-point k-mesh for the density of states): 15 s on 16 vCPUs (AMD EPYC).", "Together these used 14 vCPU-minutes."]}}